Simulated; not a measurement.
{"formula": "EuSe2", "space_group": "I4/mcm", "property": "relaxed structure and ground state", "method": {"name": "PBEsol", "program": "dft", "in_general": "The crystal is relaxed with density functional theory in a plane-wave PAW code, using PBEsol, a GGA functional, with spin. DFT starts from a learned potential's guess (PET-MAD or PET-OMat) where that lies near the starting structure, and from the starting structure too where the guess goes far. A few collinear magnetic orders are tried wherever a moment survives, and the relaxation keeps the starting symmetry unless such an order lowers it. All this is at 0 K, for perfectly ordered crystals, without zero-point energy, spin–orbit coupling, a Hubbard U or long-range dispersion forces.", "caveats": ["PBEsol puts Eu's filled 4f levels too high, which narrows the gap of a compound of divalent Eu or closes it, and its volume can be 10% too small.", "The ground state's runs didn't search the filling of the open d or f shell, so a state of lower energy, perhaps with a gap, may have been missed."]}, "notes": ["PBEsol puts Eu's filled 4f levels too high, which narrows the gap of a compound of divalent Eu or closes it, and its volume can be 10% too small."], "caution": "Some of these results are doubtful; see the notes after them.", "values": {"volume_Å3_per_atom": 24.43, "density_g_per_cm3": 7.02, "formation_energy_eV_per_atom": -1.412, "band_gap_eV": 0.0, "magnetic_order": "antiferromagnetic", "net_spin_moment_μB_per_formula_unit": 0.0, "largest_atomic_spin_moment_μB": 6.67}, "structure": {"cell": {"a": 6.244, "c": 7.519}, "sites": [["Eu", "4a", 0, 0, 0.25], ["Se", "8h", 0.1408, 0.6408, 0]], "relaxed_in": "PBEsol", "starting_structure": "a calculated one from the Alexandria database", "before_relaxation": {"space_group": "I4/mcm", "cell": {"a": 6.371, "c": 7.768}, "sites": [["Eu", "4a", 0, 0, 0.25], ["Se", "8h", 0.1379, 0.6379, 0]]}}, "notes_on_the_results": {"notes": ["Relaxed EuSe₂: space group I4/mcm, 6 atoms in the primitive cell, 24.43 Å³ per atom, 7.02 g/cm³", "Neighbours: Eu has 8 Se at 3.06 Å and 2 Eu at 3.76 Å [EuSe₈ square antiprism]. Se has 1 Se at 2.49 Å and 4 Eu at 3.06 Å.", "Formation energy: −1.412 eV per atom, from bcc Eu (space group Im-3m, antiferromagnetic in PBEsol) and trigonal Se (space group P3_121).", "Magnetism: undecided, since the lowest states are too close to rank with confidence. One has a net moment of 6.9 μB per formula unit, and the results here are for another, which is antiferromagnetic, with no net moment. Spins are parallel out to 3.76 Å, and opposed in half of the Eu–Eu pairs at 4.41 Å and in half at 5.80 Å. The spins form alternating (110) layers, 4.4 Å apart. The pairs that Se bridges at over 140° are Eu–Se–Eu at 5.80 Å (143°), half opposed. The moments within atomic spheres, whose radii are about 0.4 of each atom's shortest bond and so grow with it, are Eu ±6.67; Se ±0.05 and 0.00 μB.", "This is the lowest state found from seven collinear starts. On the structure relaxed from parallel spins, rougher runs with fewer k-points give the states these energies in meV per Eu, by the share of Eu–Eu pairs that are opposed: this order (none at 3.76 Å, half at 4.41 Å and half at 5.80 Å), −1.6; parallel, 0; none at 3.76 Å, all at 4.41 Å and all at 5.80 Å, +1.3; all at 3.76 Å, half at 4.41 Å and half at 5.80 Å, +2.7. With the full k-points, and relaxed only where that promised a gain, this state lies 2.0 meV per Eu below parallel spins. Relaxing this order promised next to no gain, so its structure is the one to which the parallel start relaxed. The list leaves out further states, from +2.8 up.", "Band gap (PBEsol): none, as the valence and conduction bands overlap, by at least 0.16 eV. The density of states at the Fermi level, averaged over about 0.1 eV, is 0.36 per eV per atom. But PBEsol puts europium's filled 4f states too high, which often closes a gap. The electrons here nearly fill whole bands, so the real crystal may well be a semiconductor."], "on_the_method": {"caveats": ["The density of states at the Fermi level, averaged over about 0.1 eV, is 0.36 per eV per atom. But PBEsol puts europium's filled 4f states too high, which often closes a gap."]}}, "run_times": {"this_calculation": ["The learned potential PET-OMat, first guess at the structure, which DFT may not use (6 atoms): 10 s on 4 vCPUs (AMD EPYC).", "PBEsol single point, 8 runs (spin-polarised): from 5 s (6 atoms, 75 k-points) to 14 s (6 atoms, 576 k-points) on 4 vCPUs (AMD EPYC), summing to 81 s.", "PBEsol single point, 2 runs (12 atoms, spin-polarised): 7 s (108 k-points, light settings) and 17 s (288 k-points) on 16 vCPUs.", "PBEsol relaxation (6 atoms, 7×7×7 k-mesh, spin-polarised, 6 steps): 15 s on 4 vCPUs (AMD EPYC).", "PBEsol single point with band energies (12 atoms, 288 k-points, bands at 172 k-points, spin-polarised): 46 s on 16 vCPUs (Intel Xeon).", "Together these used 26 vCPU-minutes."]}}